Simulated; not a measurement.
{"formula": "Tl2Cu2US4", "space_group": "C2/m", "property": "magnetic ground state among collinear orders", "method": {"name": "r²SCAN", "program": "dft", "known_error": "On compounds of Ce, Yb and the actinides in our tests, it told rightly whether a magnet has a net moment or is an antiferromagnet in 29 of 41, and gave moments to 30 of 43 that have no magnetic order. Its competing phases and elements may have used any of our builds. Put on one zero, their energies agreed within 0.13 meV per atom in nine of ten, but about one magnetic run in fifty ended in another state."}, "notes": ["The moments are spins alone, and a site's is that within a sphere whose radius is about 0.4 of its atom's shortest bond.", "A label such as S1 counts that element's sites, in the structure's order.", "The values with spin–orbit coupling rest on a further run, with no atom moved and the spins started along c. All the others leave it out. A small change in an actinide's spin doesn't show that the coupling matters little.", "A partly filled 5f shell has several states in r²SCAN, and a calculation can end in one that is up to 0.1 eV per atom above the lowest, with another gap and another ranking of the magnetic orders.", "The moments on uranium are the spins alone, without the orbital moment, which opposes the spin and is usually as large or larger. The real moments on uranium, and their order, may be quite different, or they may vanish.", "r²SCAN puts the filled 5f levels of uranium too high and the empty ones too low, so the real gap may be much wider than r²SCAN's.", "The ground state's two gaps alone don't show whether spin–orbit coupling has inverted the bands.", "With spin–orbit coupling a gap in r²SCAN is usually too narrow, unless the bands are inverted, so it needn't be nearer the real one than the gap without."], "caution": "Some of these results are doubtful; see the notes after them.", "structure": {"cell": {"a": 14.298, "b": 3.959, "c": 7.68, "beta": 109.27}, "sites": [["Tl", "4i", 0.1392, 0, 0.5731], ["Cu", "4i", 0.3176, 0, 0.0137], ["U", "2a", 0, 0, 0], ["S", "4i", 0.1983, 0, 0.1667], ["S", "4i", 0.4756, 0, 0.2275]], "relaxed_in": "r²SCAN", "starting_structure": "a calculated one from the Alexandria database"}, "values": {"magnetic_order": "ferromagnetic", "kind_of_order_is_decided_in_this_method": false, "net_moment_μB_per_formula_unit": 2.0, "magnetisation_T": 0.11, "site_moments_μB": {"U": 1.93, "S1": -0.04, "S2": -0.03}, "with_spin_orbit": {"sizes_of_spin_moments_μB": {"U": 1.77}, "net_spin_moment_μB_per_formula_unit": 1.87}, "without_it_on_the_same_k_points": {"sizes_of_spin_moments_μB": {"U": 1.93}, "net_spin_moment_μB_per_formula_unit": 2.0}, "list_of_orders": [{"order": "parallel spins", "energy_meV_per_magnetic_atom": 0}, {"order": "spins opposed in none of the U–U pairs at 3.96 Å, all at 7.42 Å and all at 7.68 Å", "energy_meV_per_magnetic_atom": 0.4}, {"order": "spins opposed in none of the U–U pairs at 3.96 Å, all at 7.42 Å and none at 7.68 Å", "energy_meV_per_magnetic_atom": 0.6}, {"order": "spins opposed in none of the U–U pairs at 3.96 Å, none at 7.42 Å and all at 7.68 Å", "energy_meV_per_magnetic_atom": 0.6}, {"order": "spins opposed in all of the U–U pairs at 3.96 Å, half at 7.42 Å and all at 7.68 Å", "energy_meV_per_magnetic_atom": 15.6}]}, "ground_state": {"method": "r²SCAN", "program": "dft", "energy_above_hull_meV_per_atom": 0}, "notes_on_the_results": {"notes": ["By their coarse meshes of k-points, the list's energies can be several meV off.", "The magnetic order is undecided, since the lowest states are too close to rank with confidence. One of them has opposed spins and no net moment, and the values are for another.", "This is the lowest state found from eight collinear starts. The list's distances and energies, per U, are from rougher runs with fewer k-points, on the structure relaxed from parallel spins. With the full k-points, and relaxed only where that promised a gain, the best other state lies 0.4 meV per U higher. The gap depends on the order: in r²SCAN and on the same k-points, another state, with opposed spins and no net moment, has a gap that is 0.09 eV wider. The list leaves out further states, from +15.7 up."]}}